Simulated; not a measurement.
{"formula": "LaYRhPt", "space_group": "Amm2", "property": "relaxed structure and formation energy", "method": {"name": "r²SCAN", "program": "our DFT code", "known_error": "On alloys and other crystals with few anions or none in our tests, it missed measured formation enthalpies by 0.05 eV per atom and volumes by 1.5% on average. Its competing phases and elements may have used any of our builds. Put on one zero, their energies agreed within 0.13 meV per atom in nine of ten, but about one magnetic run in fifty ended in another state."}, "notes": ["A learned potential took the relaxation's first steps, and DFT finished it. No distortion of lower symmetry was looked for, except any that an order of spins or orbitals brings, so the crystal may be unstable against one.", "The values with spin–orbit coupling rest on a further run, with no atom moved. All the others leave it out. In our tests on six compounds, our DFT code and VASP differed by 0.01 eV per atom on average in the coupling's effect on the formation energy.", "The hull is built from a list of measured and predicted phases of these elements, in the same method. Most of those were relaxed by a learned potential and then loosely by DFT, which in a few left the potential's cell as it was.", "In our tests the cohesive energies of 22 transition metals missed by 0.4 eV per atom on average, and a compound carries its elements' errors in proportion.", "The states at the Fermi level are averaged over about 0.1 eV.", "The formation energy is relative to double hcp La, hcp Y (ferromagnetic in r²SCAN, unlike the real metal; the moments lower that metal by about 40 meV per Y atom), fcc Rh and fcc Pt.", "Our list of phases has no other structure of this formula, so none was compared."], "values": {"formation_energy_eV_per_atom": -1.048, "energy_above_hull_meV_per_atom": 34, "cohesive_energy_eV_per_atom": 5.84, "band_gap_eV": 0.0, "states_at_fermi_level_per_eV_per_atom": 0.54, "unenhanced_sommerfeld_coefficient_mJ_per_K2_per_mol_of_atoms": 1.27, "density_g_per_cm3": 9.5, "volume_Å3_per_atom": 22.98, "magnetic_order": "none", "formation_energy_with_spin_orbit_eV_per_atom": -1.027, "band_gap_with_spin_orbit_eV": 0.0, "states_at_fermi_level_with_spin_orbit_per_eV_per_atom": 0.57, "dimensions_of_bonding": 3, "is_polar": true, "nearest_neighbours_Å": {"La–Rh": 2.71, "Rh–Pt": 2.92, "Y–Rh": 2.99}, "neighbours": {"La": "3 Rh (1 at 2.71 and 2 at 3.24 Å), 4 Pt at 3.04 Å, 6 Y (2 at 3.73 and 4 at 3.75 Å) and 2 La at 3.90 Å", "Y": "4 Rh at 2.99 Å, 3 Pt (1 at 3.00 and 2 at 3.01 Å) and 6 La (2 at 3.73 and 4 at 3.75 Å)", "Rh": "3 La (1 at 2.71 and 2 at 3.24 Å), 2 Pt at 2.92 Å and 4 Y at 2.99 Å", "Pt": "2 Rh at 2.92 Å, 3 Y (1 at 3.00 and 2 at 3.01 Å) and 4 La at 3.04 Å"}, "shortest_distances_of_other_pairs_Å": {"Y–Y": 3.9, "Rh–Rh": 3.9, "Pt–Pt": 3.9}, "lowest_mixture_of_other_formulas": [{"formula": "LaRh", "space_group": "P6_3/mmc", "share_of_atoms": 0.5, "formation_energy_eV_per_atom": -0.812, "structure_is_from": "Alexandria"}, {"formula": "YPt", "space_group": "Pnma", "share_of_atoms": 0.5, "formation_energy_eV_per_atom": -1.351, "structure_is_from": "the Materials Project"}], "energy_above_that_mixture_meV_per_atom": 34}, "structure": {"cell": {"a": 4.452, "b": 3.897, "c": 10.596}, "sites": [["La", "2a", 0, 0, 0], ["Y", "2b", 0.5, 0, 0.2829], ["Rh", "2a", 0, 0, 0.7446], ["Pt", "2b", 0.5, 0, 0.5662]], "relaxed_in": "r²SCAN", "before_relaxation": {"source": "a calculated one from the Alexandria database", "space_group": "Amm2", "cell": {"a": 4.501, "b": 3.877, "c": 10.661}, "sites": [["La", "2a", 0, 0, 0], ["Y", "2b", 0.5, 0, 0.2813], ["Rh", "2a", 0, 0, 0.7405], ["Pt", "2b", 0.5, 0, 0.5624]]}}, "notes_on_the_results": {"notes": ["No lower state came from starting with parallel or opposed spins."]}, "run_times": {"relaxation_and_ground_state": ["The learned potential PET-MAD, first guess at the structure, which DFT may not use (4 atoms): 9 s on 4 vCPUs (Intel Xeon).", "Our DFT code, r²SCAN single point, 10 runs: from 10 s (4 atoms, 420 k-points, light settings) to 38 s (8 atoms, 192 k-points, spin-polarised, light settings) on 4 vCPUs (AMD EPYC), summing to 3.5 min.", "Our DFT code, r²SCAN relaxation (4 atoms, 420 k-points, 7 steps): 26 s on 4 vCPUs (AMD EPYC).", "Our DFT code, r²SCAN relaxation (4 atoms, 2,352 k-points, 6 steps): 30 s on 16 vCPUs (AMD EPYC).", "Our DFT code, r²SCAN single point with band energies (4 atoms, 480 k-points, bands at 418 k-points): 29 s on 4 vCPUs (AMD EPYC).", "Our DFT code, r²SCAN single point with density of states (4 atoms, 1,944 k-points): 14 s on 16 vCPUs (AMD EPYC).", "Our DFT code, r²SCAN+SOC single point with density of states (4 atoms, 1,944 k-points): 42 s on 16 vCPUs (AMD EPYC).", "Together these used 41 vCPU-minutes."]}}